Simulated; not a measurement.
{"formula": "KCeSe4", "space_group": "P4/nbm", "property": "band gap and magnetic moments under pressure", "method": {"name": "r²SCAN+rVV10, from cells of slightly less and more volume with the shape and atoms relaxed, at 0 K", "program": "dft", "known_error": "In our tests of r²SCAN on nine mostly stiff crystals without moments, the gap's dE/d ln V was on average 1.0 eV from the measured one and its dE/dP 7 meV per GPa, though a soft crystal's error per GPa can be many times that, and those tests say nothing of a magnet's slopes."}, "notes": ["The remaining notes are on the crystal's structure and ground state.", "r²SCAN leaves the 4f electron of trivalent Ce at the Fermi level, which can make an insulator a metal. A partly filled 4f shell has several states in r²SCAN, and a calculation can end in one that is up to 0.1 eV per atom above the lowest.", "Beside the open 4f shell of trivalent Ce, Eu or Yb, the gap in r²SCAN+rVV10 usually opens at the 4f levels, and was 4 to 8 times too narrow in our tests on five oxides.", "r²SCAN+rVV10 can choose the wrong magnetic order, or give one to a crystal that really has none."], "caution": "Some of these results are doubtful; see the notes after them.", "values": {"gap_slope_with_pressure_meV_per_GPa": null, "gap_slope_with_log_volume_eV": null, "least_direct_gap_slope_with_log_volume_eV": null, "log_moment_slope_with_log_volume": null, "hydrostatic_bulk_modulus_GPa": null}, "structure": {"origin_choice": 2, "cell": {"a": 6.372, "c": 8.245}, "sites": [["K", "2a", 0.25, 0.25, 0], ["Ce", "2b", 0.25, 0.25, 0.5], ["Se", "8m", 0.1169, 0.8831, 0.2827]], "relaxed_in": "r²SCAN+rVV10", "starting_structure": "a calculated one from the Materials Project"}, "ground_state": {"method": "r²SCAN+rVV10", "program": "dft", "energy_above_hull_meV_per_atom": 21, "band_gap_eV": 0.69, "magnetic_order": "antiferromagnetic", "kind_of_order_is_decided_in_this_method": false}, "notes_on_the_results": {"notes": ["Under pressure the energy jumps in a strained cell, as it does where the electrons end in another state, so no slope is given.", "A small strain leads to a lower energy, so the structure may be unstable, and these results are for it with its symmetry kept.", "The remaining notes are on the crystal's structure and ground state.", "The magnetic order is undecided, since the lowest states are too close to rank with confidence.", "The gap depends on the order: in r²SCAN+rVV10 and on the same k-points, another state, with a net moment of 1.0 μB per formula unit, has a gap that is 0.16 eV narrower."]}, "run_times": {"this_property": ["r²SCAN+rVV10 relaxation in a fixed cell, 8 runs (24 atoms, 75 k-points, spin-polarised): from 6.3 min (3 steps) to 13 min (5 steps) on 16 vCPUs, summing to 77 min.", "r²SCAN+rVV10 relaxation in a fixed cell, 4 runs (24 atoms, 75 k-points, spin-polarised): from 9.9 min (3 steps) to 18 min (4 steps) on 32 vCPUs (AMD EPYC), summing to 60 min.", "Together these used 52 vCPU-hours."]}}